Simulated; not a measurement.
{"formula": "LaPdGa6", "space_group": "P4/mmm", "property": "core-level shift in X-ray photoemission", "of": {"line": "Pd 3d", "reference": "palladium, in space group 225"}, "method": {"name": "r²SCAN without spin–orbit coupling, with a core electron lifted to the Fermi level on one atom in a supercell of 32 atoms, and the valence electrons relaxed (ΔSCF). Our own script subtracts the reference crystal's result", "program": "VASP 6.6.1", "known_error": "In our tests on 43 lines of metals it missed the measured shifts by 0.3 eV on average, and Pd's and Pt's in intermetallics were about 0.6 too high."}, "notes": ["A positive shift is a higher binding energy than the reference's. The initial-state part is from the level's depth in the ground state, and the screening part is positive where the hole is screened less well than in the reference. Satellites, vibrations and surfaces are left out.", "The level's depth is from the crystal's own cell, and the screening part from two runs of the supercell with the same settings, with the hole and without. There the hole's atom is a species of its own, and the others may have softer PAW files.", "The reference was calculated at its measured structure."], "structure": {"cell": {"a": 4.386, "c": 7.888}, "sites": [["La", "1a", 0, 0, 0], ["Pd", "1b", 0, 0, 0.5], ["Ga", "2h", 0.5, 0.5, 0.1536], ["Ga", "4i", 0, 0.5, 0.3298]], "relaxed_in": "r²SCAN", "starting_structure": "a calculated one from the Materials Project"}, "values": {"binding_energy_from_the_fermi_level_eV": 337.17, "binding_energy_shift_eV": 2.09, "initial_state_part_eV": 1.34, "screening_part_eV": 0.75, "counted_from": "the Fermi level", "reference_counted_from": "the Fermi level"}, "ground_state": {"method": "r²SCAN", "program": "our DFT code", "energy_above_hull_meV_per_atom": 0, "magnetic_order": "none"}, "run_times": {"this_property": ["VASP, r²SCAN ground state with its core levels, 2 runs: 15 s (1 atom, 24×24×24 k-mesh) and 4.3 min (8 atoms, 576 k-points) on 16 vCPUs (AMD EPYC).", "VASP, r²SCAN ΔSCF core-level binding energy from a ground state and a core-hole run, 2 runs: 4.9 min (27 atoms, 4×4×4 k-mesh) and 8.6 min (32 atoms, 36 k-points) on 16 vCPUs (AMD EPYC).", "Together these used 4.8 vCPU-hours.", "Its runs, timed or not, include those on its reference."]}}